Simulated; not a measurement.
{"formula": "Tl4PbTe3", "space_group": "I4/mcm", "property": "spin–orbit splittings at the band edges", "method": {"name": "r²SCAN with spin–orbit coupling", "program": "dft", "known_error": "In our tests on 11 semiconductors with no atom heavier than tellurium, r²SCAN's split-off energies were typically 5% under the measured ones (in Carrier and Wei, arXiv:cond-mat/0403409), while its gaps are usually too narrow, and its spin splittings have had only one test against measurement (Sakano et al., arXiv:1205.3005)."}, "notes": ["The bands, and so the gap, were made self-consistent with spin–orbit coupling, with no atom moved.", "The crystal has an inversion, which with time reversal keeps every level twofold, so no band's spins are split.", "Coordinates of k are in the reciprocal axes of the conventional cell.", "The remaining notes are on the crystal's structure and ground state.", "The ground state's two gaps alone don't show whether spin–orbit coupling has inverted the bands.", "Without spin–orbit coupling, the gap in r²SCAN+rVV10 of a compound of Pb, Bi or Po can be far wider than the real one, as it is in PbTe and Bi₂Te₃.", "With spin–orbit coupling a gap in r²SCAN+rVV10 is usually too narrow, unless the bands are inverted, so it needn't be nearer the real one than the gap without."], "caution": "Some of these results are doubtful; see the notes after them.", "values": {"r²SCAN_gap_without_the_coupling_eV": 0.39, "r²SCAN_gap_with_the_coupling_eV": 0.08, "valence_top_at": "near k = (0, 0, 0.08)", "conduction_bottom_at": "near k = (0.04, 0.04, 0)", "valence_spin_splitting_meV": 0, "valence_spin_splitting_coefficient_α_eV_Å": 0, "conduction_spin_splitting_meV": 0, "conduction_spin_splitting_coefficient_α_eV_Å": 0}, "measured": ["Measured: band gap 0.19 eV (tetragonal, single crystal, ellipsometry / UV-vis diffuse reflectance)."], "structure": {"cell": {"a": 8.87, "c": 13.137}, "sites": [["Tl", "16l", 0.146, 0.646, 0.1605], ["Pb", "4c", 0, 0, 0], ["Te", "4a", 0, 0, 0.25], ["Te", "8h", 0.3356, 0.8356, 0]], "relaxed_in": "r²SCAN+rVV10", "starting_structure": "a measured one from the Crystallography Open Database"}, "ground_state": {"method": "r²SCAN+rVV10", "program": "dft", "energy_above_hull_meV_per_atom": 0, "magnetic_order": "none"}, "notes_on_the_results": {"notes": ["In so narrow a gap the coupling may have inverted the bands, which this calculation doesn't check.", "Without the coupling, neither edge is a threefold level that lies clear of the other bands, so no split-off energy is given."]}, "run_times": {"this_property": ["r²SCAN single point, 2 runs (16 atoms): 7 s (16 k-points) and 11 s (75 k-points) on 4 vCPUs (AMD EPYC).", "r²SCAN single point with band energies (16 atoms, 75 k-points, bands at 34 k-points): 10 s on 16 vCPUs (AMD EPYC).", "r²SCAN single point with band energies (16 atoms, 75 k-points, bands at 3 k-points): 20 s on 4 vCPUs (AMD EPYC).", "r²SCAN+SOC single point with band energies (16 atoms, 3×3×3 k-mesh, with a search for the band edges over many further k-points): 23 s on 16 vCPUs (AMD EPYC).", "Together these used 11 vCPU-minutes."]}}